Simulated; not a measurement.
{"formula": "Sr2In2O5", "space_group": "C2/m", "property": "dielectric response", "method": {"name": "r²SCAN perturbation theory, at 0 K", "program": "dft", "known_error": "In our tests against measurements, in r²SCAN, electronic permittivities of main-group and closed-shell compounds were typically 4% too high (65 crystals), and static ones under 20 were 4% off (85, mostly measured at room temperature)."}, "notes": ["The indices and the reflectance, at normal incidence, hold well below the gap and above the vibrations, and the polarisability is by Clausius and Mossotti's relation. A single permittivity is a mean over directions, and the single index and the reflectance follow from the mean electronic permittivity. The principal indices are listed lowest first, and the birefringence is their spread.", "Tensors have x along a and y in the plane of a and b, and a Born tensor is that of the atom at its site's listed position, with a row for each direction of the field. An element's sites are numbered in the structure's order.", "The listed frequencies are harmonic, at Γ and transverse, with each degenerate set given once. Stability away from Γ wasn't calculated.", "The remaining notes are on the crystal's structure and ground state.", "The gap of an oxide of Zn, Cd, In or tetravalent Sn in r²SCAN is often half the real one."], "caution": "The crystal's structure or ground state is in some doubt; see the notes after the results.", "values": {"static_permittivity": 14.0, "electronic_permittivity": 4.02, "ionic_permittivity": 9.97, "refractive_index": 2.0, "principal_refractive_indices": [1.989, 2.003, 2.022], "birefringence": 0.033, "reflectance_below_the_gap": 0.112, "electronic_polarisability_Å3_per_formula_unit": 16.0, "static_permittivity_tensor": [[17.9, 0, 1.9], [0, 10.8, 0], [1.9, 0, 13.3]], "electronic_permittivity_tensor": [[4.05, 0, 0.04], [0, 3.96, 0], [0.04, 0, 4.05]], "born_charges_e": [{"site": "Sr", "mean": 2.42, "tensor": [[2.42, 0, 0.08], [0, 2.45, 0], [0.09, 0, 2.4]]}, {"site": "In", "mean": 3.29, "tensor": [[3.37, 0, 0.03], [0, 3.22, 0], [0, 0, 3.29]]}, {"site": "O1", "mean": -2.37, "tensor": [[-2.52, 0, 0.57], [0, -2.35, 0], [0.54, 0, -2.23]]}, {"site": "O2", "mean": -2.23, "tensor": [[-2.32, 0, -0.06], [0, -1.77, 0], [-0.12, 0, -2.61]]}, {"site": "O3", "mean": -2.3, "tensor": [[-2.2, 0, -0.33], [0, -2.73, 0], [-0.24, 0, -1.97]]}], "infrared_active_frequencies_cm-1": [105, 146, 192, 208, 261, 278, 303, 312, 347, 405, 502, 535], "permittivity_that_each_adds": [0.02, 0.19, 3.2, 0.19, 2.77, 0.8, 0.65, 0.94, 0.54, 0.29, 0.35, 0.03], "other_optical_frequencies_cm-1": [104, 132, 154, 157, 192, 231, 247, 287, 361, 412, 519, 577], "highest_polar_longitudinal_frequency_cm-1": 606}, "structure": {"cell": {"a": 11.621, "b": 4.124, "c": 6.694, "beta": 123.84}, "sites": [["Sr", "4i", 0.3756, 0, 0.7252], ["In", "4i", 0.1117, 0, 0.8079], ["O", "2a", 0, 0, 0], ["O", "4i", 0.122, 0, 0.4998], ["O", "4i", 0.3497, 0, 0.0836]], "relaxed_in": "r²SCAN", "starting_structure": "a calculated one from the Alexandria database"}, "ground_state": {"method": "r²SCAN", "program": "dft", "energy_above_hull_meV_per_atom": 87, "magnetic_order": "none"}, "notes_on_the_results": {"notes": ["Of the 9.97 that the ions add to the mean permittivity, 3.20 comes from the vibration at 192 cm⁻¹ (kinetic energy 86% O and 12% Sr), 2.77 from that at 261 cm⁻¹ (88% O) and 0.94 from that at 312 cm⁻¹ (94% O). The lowest vibration that adds 0.1 or more is at 146 cm⁻¹ (59% Sr and 38% In), and adds 0.19. The polar vibrations' mean frequency, weighted by what each adds and taken over inverse squares, is 238 cm⁻¹.", "The lowest optical vibration's kinetic energy is 72% Sr and 26% In, and the highest one's 96% O.", "The structure's symmetry forbids piezoelectricity.", "The remaining notes are on the crystal's structure and ground state.", "Another structure of this formula, a measured one (COD 2002271) in space group Ima2, lies 41 meV per atom below the crystal."]}, "run_times": {"this_property": ["r²SCAN DFPT Γ-point phonons, permittivity and Born charges with their ground state (9 atoms, 120 k-points, further k-points of its own for the field's response): 32 s on 16 vCPUs (AMD EPYC)."]}}